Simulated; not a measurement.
{"formula": "SnGeSe4", "space_group": "P-42c", "property": "electric field gradients and quadrupole couplings", "method": {"name": "r²SCAN+rVV10", "program": "dft", "known_error": "In our tests on 74 crystals, 83 quadrupole couplings of various elements lay typically 10% from the measured ones, and within 25% four times in five, though small ones can be far off."}, "notes": ["The gradients are for atoms at rest. Vzz is the tensor's principal value of largest size. A coupling is the size of eQVzz/h, for the isotope's tabulated quadrupole moment Q (Stone, IAEA, INDC(NDS)-0833, 2021).", "Spin–orbit coupling is left out, which can move the gradients at and beside Sn. In our tests it moved some heavy elements' by next to nothing, and Bi's in Bi₂Se₃ by over half."], "caution": "The crystal's structure or ground state is in some doubt; see the notes after the results.", "structure": {"cell": {"a": 5.866, "c": 9.937}, "sites": [["Sn", "2e", 0, 0, 0], ["Ge", "2b", 0.5, 0, 0.25], ["Se", "8n", 0.2611, 0.2757, 0.6258]], "relaxed_in": "r²SCAN+rVV10", "starting_structure": "a calculated one from the Alexandria database"}, "values": {"sites": {"Sn": {"Vzz_1e21_V_per_m2": 3.85, "asymmetry": 0.0}, "Ge": {"Vzz_1e21_V_per_m2": 1.29, "asymmetry": 0.39, "Vzz_axis": "along c", "isotope": "73Ge", "quadrupole_coupling_size_MHz": 6.11, "highest_NQR_line_MHz": 1.01}, "Se": {"Vzz_1e21_V_per_m2": -41.4, "asymmetry": 0.4}}}, "ground_state": {"method": "r²SCAN+rVV10", "program": "dft", "energy_above_hull_meV_per_atom": 39, "magnetic_order": "none"}, "notes_on_the_results": {"notes": ["By Löwdin's projections, Ge's p orbital along the axis of Vzz holds 0.77 electrons, and the two across it 0.76 each on average. These counts move charge from anions to cations, so they compare only between sites with like neighbours, and to about 0.03 electron. In our tests an imbalance of under 0.2 electron followed the gradient poorly.", "The remaining notes are on the crystal's structure and ground state.", "At its size, the gap in r²SCAN+rVV10 is typically 20 to 40% too narrow, by our tests, and can be under half the real one."]}, "run_times": {"this_property": ["r²SCAN+rVV10 single point with electric field gradients (12 atoms, 128 k-points): 69 s on 4 vCPUs (AMD EPYC).", "r²SCAN+rVV10 single point (12 atoms, 128 k-points): 84 s on 4 vCPUs (AMD EPYC).", "Together these used 10 vCPU-minutes."]}}